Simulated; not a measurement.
{"formula": "MgBeSe2", "space_group": "Cm", "property": "second-order optical susceptibility", "method": {"name": "r²SCAN perturbation theory to third order, for the electrons at low frequency with the ions held", "program": "The DFT code, with our own scripts for the figures over directions", "known_error": "In our tests on 17 crystals with gaps over 1.5 eV in r²SCAN, a main entry was typically 15% from the one measured with infrared light and at worst 3 times it, in NaNO₂, and small entries were far rougher."}, "notes": ["The response has local fields but no excitons, and keeps r²SCAN's own gap, which is about 3.3 eV on its k-mesh, though a mesh can miss the band edges.", "d is half of χ⁽²⁾, in Voigt's notation with x along a, y along b and z normal to both. Symmetry, and Kleinman's at low frequency, gives the entries that aren't listed, and all change sign in the inverted crystal.", "A powder's d is Kurtz and Perry's root mean square over orientations, which ignores phase matching. The largest d is a size, without its sign.", "The remaining notes are on the crystal's structure and ground state.", "The gap in r²SCAN is typically 20 to 30% too narrow, by our tests."], "values": {"powder_d_pm_per_V": 2.77, "largest_d_with_pump_and_harmonic_polarised_alike_pm_per_V": 5.2, "light_polarised_for_that_d": "at θ = 32° from z and φ = 180° from x", "d_pm_per_V": {"d11": 3.32, "d13": -2.63, "d33": 2.12, "d31": 1.95, "d32": -1.75, "d12": -1.21}, "refractive_indices_for_light_polarised": {"at θ = 63° from z and φ = 0° from x": 2.214, "at θ = 27° from z and φ = 180° from x": 2.222, "along b": 2.225}, "miller_ratio_pm_per_V": 0.046}, "structure": {"cell": {"a": 12.912, "b": 3.875, "c": 6.926, "beta": 99.02}, "sites": [["Mg", "2a", 0, 0, 0], ["Mg", "2a", 0.241, 0, 0.7266], ["Be", "2a", 0.4894, 0, 0.4793], ["Be", "2a", 0.748, 0, 0.2476], ["Se", "2a", 0.2002, 0, 0.0782], ["Se", "2a", 0.4404, 0, 0.7742], ["Se", "2a", 0.6658, 0, 0.5121], ["Se", "2a", 0.9247, 0, 0.323]], "relaxed_in": "r²SCAN", "starting_structure": "a calculated one from the Alexandria database"}, "ground_state": {"method": "r²SCAN", "program": "dft", "energy_above_hull_meV_per_atom": 60, "magnetic_order": "none"}, "notes_on_the_results": {"notes": ["Miller's ratio is the powder's d over the cube of the mean linear susceptibility. The run bounds its own numerical error at 0.01 pm/V in an entry of d."]}, "run_times": {"this_property": ["r²SCAN DFPT Raman tensors and χ⁽²⁾ with their ground state (8 atoms, 16 k-points, 432-point k-mesh for the density and further k-points of its own for the field's response): 91 s on 16 vCPUs (AMD EPYC)."]}}